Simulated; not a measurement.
{"molecule": "InCl2(SMe)", "what": "The cross section and rate for the ionisation of dichloro(methanethiolato)indium by electrons, with its polarisability, in the gas", "formula": "CH3Cl2InS", "ligands": {"SMe": "methanethiolato"}, "about": "Each species is calculated as one molecule in vacuum, in its lowest form found. Molecules are chosen to fill series, and some have never been made.", "series": ["The ions of MCl2(SMe), in the gas", "The ions of In(SMe)X2, in the gas", "The ions of InCl2X, in the gas", "The ions of InCl₃₋ₙ(SMe)ₙ, in the gas"], "method": {"structure": "The lowest form found of the neutral, a singlet, from starts that the learned potential OrbMol-v2 proposed. It was relaxed in ωB97X-D3(BJ), in PySCF.", "cross_section": "The binary-encounter-Bethe (BEB) model of Kim and Rudd (Phys. Rev. A 50, 3954), a formula with no fitted constant, on the binding and kinetic energies of Hartree–Fock orbitals from PySCF 2.15.1. Those are in def2-TZVP. The level with the largest share (96%) of the orbital that ωB97X-D3(BJ)'s ion lacks is moved to ωB97M-V's vertical ionisation energy, as is any that lies above that, and the others keep Hartree–Fock's energies, which are often too deep. The rates depend strongly on those levels, so they're rougher than the peak. It's the total over all the ions that a collision gives, but leaves out excitation followed by autoionisation. Orbitals of like energies are listed together. Atoms beyond Ne have that basis uncontracted, and SBKJC core potentials, after Huo and Kim (Chem. Phys. Lett. 319, 576). Ionisation from those cores is left out.", "on_G₀W₀'s_levels": "The same sum, on ωB97X-D3(BJ)'s orbitals in that basis, with their binding energies from PySCF's G₀W₀ (density-fitted, by analytic continuation), and with no level moved. Each estimates a band of the photoelectron spectrum, without spin–orbit coupling, though beyond about 20 eV a real band often breaks up into satellites. Levels that DFT puts deeper than 40 eV only keep DFT's energies, and are marked so. A level's make-up is Löwdin's, in the free atoms' orbitals.", "dipole_and_polarisability": "ωB97M-V without its VV10 term, in PySCF, with all electrons in x2c-TZVPPall and diffuse functions. The polarisability is the electronic part alone, from the dipole in small static fields."}, "checks_against_measurements": ["On 13 measured peak cross sections of main-group molecules (etchants, CO2 and halides of Si, Ga, Ge and Sn), BEB on Hartree–Fock's levels is off by a mean of 1.54 Å² (20.6%), and it misses the limits that were set beforehand (20% in values, 50% in their differences, and 85% of those with the right sign). Its mean signed error is -9.8%, and its largest is 3.71 Å². Its differences between related molecules are 38% off, and 10 of the 11 that are clearly not zero have the right sign. On those 13, BEB on G₀W₀'s levels is off by 22.7%, and misses the limits too. On 7 more (alcohols, oxides of nitrogen and C2H2), which are too few to judge, the two are off by 12.5% and 20.6%, or 16.1% and 19.5% with a rough value for SiMe4.", "The rates, and the cross sections away from the peak, aren't checked.", "On 240 measured photoelectron bands up to 20 eV, of 50 small closed-shell molecules with no metal (matched in order), G₀W₀ is off by a mean of 0.24 eV (1.6%) and at most 1.0 eV, which passes the limit of 3% that was set beforehand. On 58 measured first bands of closed shells, many with heavy atoms, G₀W₀ is off by a mean of 0.15 eV (1.3%) and at most 0.5 eV, which passes the limit of 3% that was set beforehand. Radicals' aren't checked.", "On 16 measured polarisabilities (of hydrides, halides, three metallocenes and OsO4), ωB97M-V is off by a mean of 0.31 Å³ (3.6%), which passes the limit of 6% that was set beforehand, as do its trends. It had no case like this one, so this counts as unchecked."], "vertical_ionisation_energy_eV": {"ωB97M-V": 9.68, "PBE0-D3(BJ)": 9.57, "r²SCAN-D4": 9.5, "B2GP-PLYP-D3(BJ)": 9.66, "CCSD(T)": 9.76}, "Hartree–Fock_orbitals_[binding_eV,kinetic_eV,electrons]": [[10.4, 20.4, 2, "moved to the ionisation energy"], [11.3, 25.0, 2], [12.4, 24.3, 4], [12.9, 22.6, 4], [13.3, 26.0, 2], [14.0, 23.9, 2], [15.4, 23.3, 2], [16.7, 24.6, 4], [23.4, 25.6, 2], [28.0, 52.7, 2], [28.3, 44.0, 2], [28.6, 53.6, 2], [29.8, 122.7, 4], [30.1, 105.0, 2], [30.6, 80.0, 4], [99.2, 89.6, 6], [146.4, 59.7, 2], [306.8, 436.0, 2]], "BEB_cross_section_Å²": {"10 eV": 0.0563, "12 eV": 0.509, "15 eV": 2.37, "20 eV": 6.15, "30 eV": 11.0, "50 eV": 15.1, "70 eV": 15.8, "100 eV": 15.3, "200 eV": 12.1, "500 eV": 7.11, "1000 eV": 4.33}, "its_peak": {"eV": 72, "Å²": 15.8}, "BEB_rate_coefficient_for_Maxwellian_electrons_m³_per_s": {"kT = 2 eV": {"value": 3.6e-16, "with_the_methods'_highest_and_lowest_ionisation_energies": [3.6e-16, 3.9e-16]}, "kT = 3 eV": {"value": 3.2e-15, "with_the_methods'_highest_and_lowest_ionisation_energies": [3.1e-15, 3.3e-15]}, "kT = 5 eV": {"value": 2.1e-14, "with_the_methods'_highest_and_lowest_ionisation_energies": [2.1e-14, 2.2e-14]}, "kT = 10 eV": {"value": 1.1e-13, "with_the_methods'_highest_and_lowest_ionisation_energies": [1.1e-13, 1.1e-13]}}, "on_G₀W₀'s_levels": {"G₀W₀_levels_[binding_eV,kinetic_eV,electrons,make-up]": [[9.9, 21.1, 2, "85% S 3p"], [10.8, 26.3, 2, "52% S 3p, 34% Cl 3p"], [11.7, 24.6, 4, "99% Cl 3p"], [12.1, 22.6, 4, "80% Cl 3p"], [12.6, 26.9, 2, "80% Cl 3p"], [13.3, 24.5, 2, "36% S 3p, 24% C 2p"], [14.7, 24.6, 2, "40% Cl 3p, 22% C 2p"], [15.6, 24.3, 4, "48% C 2p, 25% H 1s"], [20.6, 28.1, 2, "37% S 3s"], [24.2, 67.2, 4, "44% In 4d, 38% Cl 3s"], [24.7, 63.5, 2, "39% In 4d"], [25.9, 83.0, 2, "66% In 4d"], [25.9, 121.2, 4, "100% In 4d"], [26.2, 64.1, 4, "50% In 4d, 42% Cl 3s"], [86.7, 89.8, 6, "100% In 4p", "DFT's"], [129.8, 60.5, 2, "99% In 4s", "DFT's"], [280.8, 435.5, 2, "99% C 1s", "DFT's"]], "BEB_cross_section_Å²": {"10 eV": 0.0181, "12 eV": 0.574, "15 eV": 2.98, "20 eV": 7.18, "30 eV": 12.6, "50 eV": 16.9, "70 eV": 17.6, "100 eV": 16.9, "200 eV": 13.3, "500 eV": 7.79, "1000 eV": 4.74}, "its_peak": {"eV": 70, "Å²": 17.6}, "BEB_rate_coefficient_for_Maxwellian_electrons_m³_per_s": {"kT = 2 eV": 4.4e-16, "kT = 3 eV": 3.8e-15, "kT = 5 eV": 2.5e-14, "kT = 10 eV": 1.3e-13}, "agreement": "Its first level, at 9.89 eV, is 2% above ωB97M-V's vertical ionisation energy. Its peak is 11% above that on Hartree–Fock's levels, and its rate at kT = 3 eV is 20% above theirs."}, "in_ωB97M-V": {"dipole_moment_D": 2.55, "mean_polarisability_Å³": 14.7}, "atoms_in_ωB97X-D3(BJ)_Å": "In 0.000 0.000 0.000; Cl -1.865 -1.292 -0.342; Cl -0.371 2.213 0.538; C 3.072 0.791 0.253; S 2.196 -0.751 -0.174; H 2.850 1.103 1.272; H 2.825 1.594 -0.438; H 4.136 0.567 0.173", "run_times": ["ωB97X-D3(BJ) relaxations of a neutral species, with its vibrations, and its single points in four functionals and with spin–orbit coupling, and its ions at that structure, its Hartree–Fock orbitals and its dipole in small fields, in PySCF (8 atoms): 366 s on 8 vCPUs (Intel Xeon).", "ωB97X-D3(BJ) single points of a neutral and its cation, with the neutral's Hartree–Fock orbitals and G0W0 levels, in PySCF (8 atoms): 109 s on 4 vCPUs (Intel Xeon)."]}